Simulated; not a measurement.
{"formula": "CuPdSbS3", "space_group": "P2_12_12_1", "property": "point defect", "of": {"defect": "N on S's site", "site": ["S", "4a", 0.2203, 0.1284, 0.9134]}, "method": {"name": "r²SCAN supercell at one k-point, searched from several starting structures in PBEsol, corrected for its size, and set against HSE06's band edges", "program": "VASP 6.6.1, with our DFT code for the band edges and the permittivity, and pydefect 0.10.1 for the correction", "known_error": "Twenty-four acceptors' levels were 0.26 eV from measured ones on average, and mostly too deep; formation energies were 0.5 eV off for Schottky and Frenkel pairs, nearly all in halides, and a like calculation of neutral oxygen vacancies was 0.8 eV off."}, "notes": ["Charges from +1 to −1 were calculated, in a supercell of 96 atoms whose images lie 12.6 Å apart. There, at one mean-value k-point, away from Γ, VASP relaxed twelve defect structures with PBEsol, and then, with r²SCAN, the best at each charge that the defect held. A relaxation stops, often at its first step in the second functional, once it is predicted to gain under 4 meV more in the first or 8 meV in the second, and that gain is counted. One that runs out of steps may have up to 50 meV left. The size correction (after Kumagai and Oba) uses a static permittivity of 20 to 29 by axis. Of three sites it is on the one that is lowest at a charge of −1, by 0.10 and 0.22 eV in PBEsol. Its other charges were started only there, and on another site its levels may differ.", "This method can miss carriers that trap themselves on low-spin Co in its oxides, so it may miss one on Pd here, and a shallow level may in truth be deep.", "N₂ is taken as no richer than at 1000 K and 1 bar, and all else is at 0 K.", "Only the nearest neighbours are listed, so longer bonds may be left out.", "The remaining notes are on the crystal's structure and ground state.", "r²SCAN puts Cu's and Ag's filled d levels too high, so such a compound's gap is typically 0.6 to 1.1 eV too narrow, and can close."], "values": {"host_band_gap_eV": 1.34, "stable_charges": [0, -1], "transition_levels": [{"charges": "0/-1", "above_valence_band_eV": 0.03, "below_conduction_band_eV": 1.32, "kind": "shallow acceptor"}], "formation_energy_with_fermi_level_at_valence_band_top_eV": {"+1": 3.57, "0": 3.48, "-1": 3.5}, "formation_energy_with_fermi_level_in_mid_gap_eV": 2.83, "growth_for_these_energies": {"favours_the_defect": "most", "chemical_potentials_from_elements_at_0_K_eV": {"N": -1.03, "S": -0.49}, "in_equilibrium_with": ["N₂ gas at 1000 K and 1 bar", "solid PdS from the Materials Project", "solid Cu₉Sb₄S₁₂ (structure by analogy)", "solid PdSbS from the Materials Project"]}}, "structure": {"cell": {"a": 5.013, "b": 7.557, "c": 12.714}, "sites": [["Cu", "4a", 0.0266, 0.1184, 0.4361], ["Pd", "4a", 0.0059, 0.6303, 0.7508], ["Sb", "4a", 0.0417, 0.1241, 0.1278], ["S", "4a", 0.2203, 0.1284, 0.9134], ["S", "4a", 0.2284, 0.6295, 0.9161], ["S", "4a", 0.2491, 0.379, 0.7054]], "relaxed_in": "r²SCAN", "starting_structure": "a calculated one from the Open Quantum Materials Database"}, "ground_state": {"method": "r²SCAN", "program": "our DFT code", "energy_above_hull_meV_per_atom": 0, "magnetic_order": "none"}, "notes_on_the_results": {"notes": ["Aligned by the mean electrostatic potential, HSE06's valence-band top lies 0.50 eV below r²SCAN's, and its conduction-band bottom 0.15 eV above r²SCAN's, whose gap is 0.70 eV with the supercell's settings. These values leave out spin–orbit coupling, which narrows the ground state's gap by 0.03 eV. Unless it is said below, a deep level stays put while those edges move, so its depth changes by that edge's shift.", "The level (0/−1) is shallow: no deeper state of its hole was found by a search that began in PBEsol, and a hydrogen-like model with a calculated band mass of 1 free-electron masses binds it by roughly 0.026 eV. No positive state was found to be stable in the gap (though the crossing (+1/−1) lies only 0.03 eV inside the valence band).", "At a charge of −1, it has 1 Cu at 2.05 Å, 2 Sb at 2.11 to 2.19 Å and 1 Pd at 2.21 Å, where S had 1 Cu at 2.27 Å, 1 Pd at 2.38 Å and 1 Sb at 2.52 Å.", "At a charge of +1 it or the atoms near it can rearrange, but the best such structure that was found misses being stable by 0.09 eV where it comes nearest: it has 1 S at 1.65 Å, 1 Sb at 2.06 Å and 1 Pd at 2.21 Å, where S had 1 Cu at 2.27 Å, 1 Pd at 2.38 Å and 1 Sb at 2.52 Å (of which 1 Cu is now 4.01 Å away), and lies 1.9 Å off the site, and one Cu atom has moved 0.7 Å away from the defect's site."]}, "run_times": {"this_property": ["Our DFT code, r²SCAN single point (24 atoms, 24 k-points): 25 s on 4 vCPUs (Intel Xeon 6975P-C).", "Our DFT code, HSE06 single point with band energies (24 atoms, 54 k-points, bands at 3 k-points): 5.2 min on 32 vCPUs (Intel Xeon).", "Our DFT code, r²SCAN single point with band energies (24 atoms, 48 k-points, bands at 4 k-points): 47 s on 4 vCPUs (Intel Xeon).", "Our DFT code, r²SCAN DFPT Γ-point phonons, permittivity and Born charges with their ground state (24 atoms, 96 k-points, further k-points of its own for the field's response): 9.1 min on 16 vCPUs (Intel Xeon).", "pydefect, finite-size charge corrections, 11 runs: 2 to 4 s each on 4 vCPUs, summing to 28 s.", "Its runs, timed or not, include those on the perfect crystal, and any on an element, but not those behind its hull of competing phases."]}}